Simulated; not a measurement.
{"formula": "Mg4PdAg2Au", "space_group": "R-3m", "property": "Bader charges", "method": {"name": "r²SCAN, with Bader's analysis of the density", "program": "our DFT code", "known_error": "In our tests on over 100 crystals, our DFT code's and VASP's mean charges of an element differed by 0.01 e in the median, and by about 0.3 e at most, in perchlorates, where our DFT code's match a calculation with all the electrons."}, "notes": ["A Bader charge is not an oxidation state: in a salt it's usually smaller, and in an alloy it also counts how the atoms share the space.", "Our own script averages the atoms' charges, and gives any maximum of the density on a bond between two like atoms of a non-metal or metalloid to those atoms.", "Electrons between the atoms, as in an electride, count as an atom's unless the density has a maximum there.", "The values leave out spin–orbit coupling."], "structure": {"cell": {"a": 4.6, "c": 22.6}, "sites": [["Mg", "6c", 0, 0, 0.1242], ["Mg", "6c", 0, 0, 0.3743], ["Pd", "3a", 0, 0, 0], ["Ag", "6c", 0, 0, 0.2522], ["Au", "3b", 0, 0, 0.5]], "relaxed_in": "r²SCAN", "starting_structure": "a calculated one from the Alexandria database"}, "values": {"mean_charges_e": {"Mg": 1.58, "Pd": -1.85, "Ag": -1.21, "Au": -2.05}, "mean_basin_volumes_Å3": {"Mg": 5.9, "Pd": 29.4, "Ag": 26.3, "Au": 32.5}}, "ground_state": {"method": "r²SCAN", "program": "our DFT code", "energy_above_hull_meV_per_atom": 0, "magnetic_order": "none"}, "run_times": {"this_property": ["Our DFT code, r²SCAN single point with Bader charges (8 atoms, 864 k-points): 26 s on 4 vCPUs (AMD EPYC)."]}}